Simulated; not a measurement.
{"material": "amorphous Si₅₄B₄₆ oxide", "family": "silicate glasses and oxynitrides", "design": {"base": "B", "second": "Si", "second_percent": 54, "third": null, "third_percent": 0, "fourth": null, "fourth_percent": 0, "nitrogen": 0}, "nominal_atomic_percent": {"B": 16.61, "O": 63.9, "Si": 19.49}, "method": "One cell of this glass, which learned potentials quenched from the melt and DFT then relaxed. One cell's values scatter about the glass's. Springs kept the hot anions from pairing. So fast a quench leaves more disorder than a real glass has, and the composition may really crystallise or unmix. VASP then calculated the cells in r²SCAN+rVV10 at one k-point, without spin. A cell counts as relaxed if no force is over 0.15 eV/Å. A learned potential proposes how the ions follow a strain or a field, and directions in which it slides are pinned. That can leave one cell's modulus a fifth too high. The moduli are Voigt's averages, an upper bound. Neighbours are counted within 1.32 times the cation's usual distance to its three nearest anions, and their means are over the cations. The mean bond length averages each kind of bond's median. The formation energy is from the elements' crystals and molecules, whose runs had their own cutoff and k-meshes, with no correction. The electrons' responses are plain r²SCAN's. The spectrum is of independent electrons on a finer mesh, with the empty bands raised by HSE06's shift. Tauc's line is fitted where α is 30,000 to 200,000 per cm, and no gap is given where it ends well below the cells' lowest transitions. The index is at 633 nm, from ε∞ in a finite field, with that spectrum's dispersion.", "check_against_measurements": {"summary": "Against measurements on dense films and bulk glasses of oxides and oxynitrides, this method's mean error, and its root-mean-square error in a change, were: density 1% low and 5% (45 cases); Young's modulus 18% low and 21% (29 cases); index 1% high and 3% (34 cases); dielectric constant κ 3% low and 37% (76 cases); Tauc gap 13% low and 23% (31 cases, and 1 with no value). Over amorphous materials of all sorts, they were 1% high and 2% for 50 bond lengths, and 1% high and 13% for 53 coordination numbers. No formation energy or thermal conductivity was compared.", "properties": {"density": {"bar": "met", "least_change_taken_as_resolved": "12%"}, "Young's modulus": {"bar": "missed, with an error in a change of 21% (23% among films), against a bar of 11% and 64% for predicting no change", "least_change_taken_as_resolved": "26%"}, "refractive index": {"bar": "missed, with an error in a change of 4.1% among films, against a bar of 3.5% and 19% for predicting no change", "least_change_taken_as_resolved": "7%"}, "dielectric constant κ": {"bar": "missed, with an error in a change of 37% (45% among films), against a bar of 15% and 90% for predicting no change", "least_change_taken_as_resolved": "57%"}, "Tauc gap": {"bar": "missed, with an error in a change of 23%, against a bar of 9% and 39% for predicting no change", "least_change_taken_as_resolved": "26%"}, "mean bond length": {"bar": "missed, with an error in a change of 2.7% among films, against a bar of 2% and 22% for predicting no change", "least_change_taken_as_resolved": "4%"}, "mean coordination number": {"bar": "missed, with an error in a change of 13% (15% among films), against a bar of 10% and 69% for predicting no change", "least_change_taken_as_resolved": "17%"}}}, "atoms_in_the_cell": {"B": 16, "O": 62, "Si": 19}, "density_g_per_cm3": 2.029, "youngs_modulus_gpa": 42.754, "mean_coordination": 3.543, "mean_bond_length_angstrom": 1.523, "formation_energy_ev_per_atom": -2.784, "static_dielectric_constant": 3.512, "refractive_index": 1.451, "tauc_gap_ev": 8.16, "bulk_modulus_gpa": 20.461, "shear_modulus_gpa": 18.561, "electronic_dielectric_constant": 2.085, "hse06_gap_between_levels_at_gamma_ev": 7.554, "failures": [], "structure_from_the_learned_potential": {"cubic_cell_side_angstrom": 11.149, "positions_angstrom": {"B": [[4.264, 9.91, 5.216], [2.38, 3.867, 10.843], [6.379, 9.094, 8.915], [7.167, 3.646, 10.851], [10.78, 6.002, 4.602], [1.795, 8.331, 3.037], [1.264, 2.192, 6.84], [1.395, 6.154, 0.472], [4.253, 5.152, 2.458], [7.573, 1.741, 3.748], [9.373, 2.605, 10.107], [10.298, 1.072, 6.034], [1.268, 1.665, 10.847], [8.841, 2.599, 7.225], [2.937, 6.263, 6.759], [4.092, 1.682, 2.303]], "O": [[9.688, 10.279, 0.758], [3.933, 6.298, 7.678], [6.193, 2.791, 10.433], [6.263, 9.472, 10.23], [0.31, 0.893, 0.262], [7.369, 9.454, 1.486], [10.534, 3.067, 9.499], [6.952, 9.96, 8.021], [9.448, 7.736, 1.424], [5.602, 3.202, 5.492], [4.576, 9.913, 3.894], [5.217, 9.489, 6.1], [9.238, 9.504, 3.32], [2.384, 1.436, 6.979], [6.68, 2.519, 3.09], [3.432, 10.64, 8.341], [7.84, 2.027, 5.063], [8.451, 3.537, 10.425], [9.602, 3.725, 7.179], [11.02, 5.558, 8.328], [5.997, 0.758, 6.494], [10.53, 10.326, 9.423], [7.488, 2.753, 7.45], [1.326, 8.53, 9.318], [3.802, 7.796, 9.87], [4.484, 0.899, 10.34], [9.974, 6.202, 3.515], [0.278, 5.913, 1.23], [6.376, 7.289, 0.537], [1.699, 6.832, 6.965], [5.342, 5.723, 9.84], [2.048, 5.194, 10.894], [1.006, 10.323, 7.358], [3.048, 10.342, 5.679], [9.175, 1.278, 10.354], [2.37, 9.43, 2.497], [0.864, 5.434, 4.39], [4.469, 2.53, 1.302], [1.522, 2.914, 0.196], [4.494, 5.641, 1.226], [3.693, 0.427, 2.015], [4.796, 9.258, 1.369], [10.628, 8.175, 7.689], [3.227, 5.668, 5.56], [1.104, 3.347, 7.565], [7.698, 10.18, 5.42], [0.494, 8.064, 2.781], [1.876, 7.456, 0.443], [5.946, 7.88, 8.445], [2.805, 9.98, 10.831], [0.319, 1.756, 5.951], [1.981, 1.136, 9.799], [4.16, 2.176, 3.579], [2.522, 7.526, 3.884], [8.138, 0.626, 3.244], [6.894, 4.709, 0.517], [5.245, 4.681, 3.276], [9.381, 1.341, 7.045], [3.583, 3.499, 10.283], [10.053, 0.144, 5.076], [10.416, 6.379, 5.856], [2.966, 5.151, 2.923]], "Si": [[5.779, 5.837, 0.251], [8.941, 9.252, 1.742], [2.377, 5.935, 4.207], [4.675, 2.425, 10.838], [2.46, 8.435, 10.442], [2.474, 10.961, 7.058], [0.265, 9.376, 8.457], [3.866, 10.029, 2.444], [3.199, 0.066, 9.845], [8.768, 10.678, 4.312], [6.657, 2.192, 6.188], [6.165, 8.881, 0.598], [10.617, 6.946, 2.21], [10.217, 0.084, 10.744], [6.52, 10.355, 6.513], [0.09, 6.74, 7.216], [10.863, 3.956, 8.168], [5.4, 3.2, 3.876], [4.739, 6.906, 8.92]]}}, "structure_relaxed_by_dft": {"cubic_cell_side_angstrom": 11.16, "positions_angstrom": {"B": [[4.265, 9.929, 5.211], [2.392, 3.881, 10.846], [6.374, 9.106, 8.915], [7.185, 3.664, 10.878], [10.785, 6.006, 4.602], [1.802, 8.335, 3.035], [1.268, 2.198, 6.848], [1.403, 6.169, 0.462], [4.257, 5.146, 2.468], [7.588, 1.734, 3.767], [9.395, 2.606, 10.135], [10.318, 1.042, 6.054], [1.276, 1.676, 10.856], [8.858, 2.554, 7.251], [2.926, 6.273, 6.775], [4.072, 1.705, 2.303]], "O": [[9.724, 10.286, 0.767], [3.907, 6.318, 7.707], [6.209, 2.806, 10.46], [6.263, 9.487, 10.23], [0.32, 0.897, 0.258], [7.39, 9.466, 1.465], [10.553, 3.065, 9.511], [6.953, 9.967, 8.014], [9.466, 7.744, 1.409], [5.617, 3.2, 5.51], [4.57, 9.965, 3.886], [5.222, 9.489, 6.085], [9.244, 9.497, 3.318], [2.392, 1.438, 6.98], [6.675, 2.496, 3.115], [3.435, 10.654, 8.349], [7.861, 2.024, 5.085], [8.48, 3.537, 10.484], [9.616, 3.683, 7.196], [11.011, 5.559, 8.331], [6.001, 0.742, 6.463], [10.55, 10.334, 9.439], [7.503, 2.707, 7.48], [1.34, 8.55, 9.317], [3.813, 7.828, 9.889], [4.492, 0.91, 10.347], [9.984, 6.208, 3.507], [0.289, 5.925, 1.225], [6.343, 7.315, 0.554], [1.683, 6.84, 6.971], [5.335, 5.737, 9.857], [2.061, 5.211, 10.894], [1.006, 10.343, 7.369], [3.048, 10.346, 5.689], [9.197, 1.274, 10.367], [2.381, 9.429, 2.485], [0.863, 5.446, 4.393], [4.467, 2.542, 1.297], [1.533, 2.928, 0.189], [4.489, 5.637, 1.231], [3.646, 0.455, 2.016], [4.809, 9.33, 1.358], [10.642, 8.185, 7.698], [3.224, 5.678, 5.574], [1.11, 3.36, 7.567], [7.712, 10.171, 5.418], [0.498, 8.066, 2.781], [1.875, 7.477, 0.435], [5.934, 7.893, 8.449], [2.805, 10.007, 10.843], [0.314, 1.75, 5.974], [1.985, 1.144, 9.802], [4.153, 2.195, 3.582], [2.525, 7.527, 3.885], [8.167, 0.621, 3.262], [6.898, 4.738, 0.514], [5.254, 4.675, 3.28], [9.394, 1.294, 7.066], [3.594, 3.506, 10.284], [10.078, 0.111, 5.093], [10.42, 6.381, 5.859], [2.97, 5.145, 2.939]], "Si": [[5.768, 5.855, 0.257], [8.959, 9.258, 1.735], [2.379, 5.936, 4.216], [4.689, 2.438, 10.847], [2.464, 8.46, 10.452], [2.478, 10.975, 7.063], [0.267, 9.388, 8.463], [3.858, 10.072, 2.435], [3.206, 0.077, 9.852], [8.792, 10.672, 4.319], [6.67, 2.183, 6.205], [6.167, 8.912, 0.59], [10.63, 6.952, 2.205], [10.239, 0.082, 10.759], [6.526, 10.35, 6.503], [0.077, 6.742, 7.222], [10.875, 3.952, 8.179], [5.405, 3.201, 3.895], [4.733, 6.919, 8.936]]}}, "run_times": ["melt and quench on the learned potential PET-MAD-S 1.6, 6 runs (97 atoms): 3,060 to 8,305 s each on 4 vCPUs (AMD EPYC, Intel Xeon).", "r²SCAN+rVV10 relaxation in VASP, 6 runs (97 atoms): 259 to 759 s each on 16 vCPUs (AMD EPYC, Intel Xeon).", "r²SCAN response to a field in VASP, 4 runs (97 atoms): 766 to 1,825 s each on 16 vCPUs (AMD EPYC, Intel Xeon).", "r²SCAN response to a field in VASP (again, by damped steps, as the Born charges had missed their sum rule) (97 atoms): 1,019 s on 16 vCPUs (Intel Xeon).", "r²SCAN+rVV10 force constants in VASP, 4 runs (97 atoms): 427 to 694 s each on 16 vCPUs (AMD EPYC, Intel Xeon).", "r²SCAN+rVV10 elastic constants in VASP, 6 runs (97 atoms): 722 to 1,145 s each on 16 vCPUs (AMD EPYC, Intel Xeon).", "HSE06 levels in VASP, 4 runs (97 atoms): 102 to 140 s each on 16 vCPUs (AMD EPYC).", "r²SCAN optical spectrum in VASP, 4 runs (97 atoms): 299 to 414 s each on 16 vCPUs (AMD EPYC, Intel Xeon)."]}